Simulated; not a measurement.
{"formula": "MgAs2O6", "space_group": "P-31m", "property": "lattice thermal conductivity", "of": {"temperature_K": 600}, "method": {"name": "the phonons' Boltzmann equation with three-phonon, four-phonon and isotope scattering, and wave-like tunnelling between branches, on forces from r²SCAN", "program": "The DFT code, phono3py 4.13 and FourPhonon 1.3, with our own scripts for the force constants", "known_error": "In our test of r²SCAN near 300 K on 44 crystals that are bonded in three dimensions, it lay typically 13% above single crystals' measured values and 50% above polycrystals', and one in ten was off by a factor of 2."}, "notes": ["The crystal is taken as perfectly ordered, and any mixing of its elements on one kind of site, as in a solid solution, would usually lower the conductivity, and greatly if their masses differ widely.", "The conductivity is a mean over directions, for the perfect lattice as it is at 0 K, whether or not that survives to this temperature.", "The force constants were fitted to the forces in 100 randomly displaced supercells, with Born charges found by perturbation theory with r²SCAN.", "The strongest bonds set the cubic forces' share, which says little of a loosely held atom.", "The carriers' medians are weighted by the heat that each mode carries, and that of the free path needn't be the product of the other two. These medians follow whichever modes still carry the heat, so more scattering can raise them.", "The carriers' speed along a direction is only its part that way, and the figures that name no direction are of the mean.", "Branches are counted from the lowest at each wavevector.", "The phonons' mesh has 1,331 wavevectors, and a listed mode's share of the heat is that of all its equivalent wavevectors together. The modes nearest Γ also stand for the longer waves that the mesh misses, so their shares, and those of the lowest frequencies, depend on the mesh.", "Tunnelling between branches is in the conductivity, and is left out of the shares of the heat and of the medians.", "Wavevectors q are in the reciprocal axes of the conventional cell.", "The remaining notes are on the crystal's structure and ground state.", "The gap in r²SCAN is typically 20 to 30% too narrow, by our tests."], "caution": "The crystal's structure or ground state is in some doubt; see the notes after the results.", "structure": {"cell": {"a": 4.772, "c": 4.546}, "sites": [["Mg", "1a", 0, 0, 0], ["As", "2d", "1/3", "2/3", 0.5], ["O", "6k", 0.3631, 0, 0.2774]], "relaxed_in": "r²SCAN", "starting_structure": "a calculated one, made by putting other elements into a structure from the Materials Project or the Crystallography Open Database and relaxing it with the learned potential PET-OMat"}, "values": {"conductivity_W_per_m_K": 8.8, "conductivity_by_axis_W_per_m_K": {"a": 11, "b": 11, "c": 4.4}, "isotopically_pure_conductivity_W_per_m_K": 8.8, "conductivity_in_100_nm_grains_W_per_m_K": 7.0, "conductivity_by_axis_within_one_100_nm_grain_W_per_m_K": {"a": 8.8, "b": 8.8, "c": 3.4}, "frequency_below_which_heat_is_carried_in_100_nm_grains_cm-1": {"50%": 141, "90%": 403}, "percent_of_heat_by_the_lowest_three_branches_in_100_nm_grains": 70, "lattice_thermal_diffusivity_mm2_per_s": 2.4, "isochoric_heat_capacity_MJ_per_m3_K": 3.71, "heat_carriers": {"median_free_path_nm": 17, "median_speed_km_per_s": 4.1, "median_lifetime_ps": 3.9, "percent_of_heat_capacity_that_carries_half_the_heat": 1.6}, "heat_carriers_along_the_best_direction": {"median_speed_km_per_s": 3.4, "median_lifetime_ps": 3.7, "percent_of_heat_capacity_that_carries_half_the_heat": 1.0}, "heat_carriers_along_the_worst_direction": {"median_speed_km_per_s": 2.5, "median_lifetime_ps": 5.0, "percent_of_heat_capacity_that_carries_half_the_heat": 0.53}, "frequency_below_which_heat_is_carried_cm-1": {"50%": 127, "90%": 372}, "percent_of_heat_by_frequency_cm-1": {"0 to 50": 8, "50 to 100": 26, "100 to 150": 26, "150 to 200": 18, "200 to 250": 6, "250 to 300": 3, "300 to 350": 2, "350 to 400": 3, "400 to 450": 2, "450 to 500": 1, "over 500": 5}, "percent_of_heat_by_branch": {"1": 16, "2": 24, "3": 36, "4": 8, "5": 1, "6": 0, "7 to 27": 16}, "modes_that_carry_the_most_heat": [{"branch": 3, "at": "q = (1/11, 0, 0)", "equivalent_wavevectors": 6, "frequency_cm-1": 64, "speed_km_per_s": 8.6, "lifetime_ps": 17, "percent_of_heat": 5.8}, {"branch": 3, "at": "q = (1/11, 0, 1/11)", "equivalent_wavevectors": 12, "frequency_cm-1": 71, "speed_km_per_s": 7.7, "lifetime_ps": 7.4, "percent_of_heat": 3.4}, {"branch": 2, "at": "q = (1/11, 0, 1/11)", "equivalent_wavevectors": 12, "frequency_cm-1": 43, "speed_km_per_s": 4.4, "lifetime_ps": 16, "percent_of_heat": 2.4}, {"branch": 2, "at": "q = (1/11, 0, 0)", "equivalent_wavevectors": 6, "frequency_cm-1": 36, "speed_km_per_s": 4.8, "lifetime_ps": 19, "percent_of_heat": 2.0}, {"branch": 3, "at": "q = (2/11, 0, 1/11)", "equivalent_wavevectors": 12, "frequency_cm-1": 128, "speed_km_per_s": 7.8, "lifetime_ps": 4.8, "percent_of_heat": 1.7}, {"branch": 3, "at": "q = (0, 0, 1/11)", "equivalent_wavevectors": 2, "frequency_cm-1": 41, "speed_km_per_s": 6.1, "lifetime_ps": 28, "percent_of_heat": 1.6}, {"branch": 3, "at": "q = (2/11, 1/11, 0)", "equivalent_wavevectors": 12, "frequency_cm-1": 163, "speed_km_per_s": 7.5, "lifetime_ps": 4.7, "percent_of_heat": 1.5}, {"branch": 3, "at": "q = (1/11, 1/11, 1/11)", "equivalent_wavevectors": 6, "frequency_cm-1": 111, "speed_km_per_s": 7.8, "lifetime_ps": 7.7, "percent_of_heat": 1.5}], "heat_capacity_weighted_anharmonic_linewidth_percent_of_frequency": 2.1, "cubic_forces_at_classical_thermal_displacements_percent_of_harmonic": 14, "four_phonon_percent_of_heat_carrying_phonons_scattering": 8, "tunnelling_percent_of_conductivity": 5}, "ground_state": {"method": "r²SCAN", "program": "dft", "energy_above_hull_meV_per_atom": 0, "magnetic_order": "none"}, "notes_on_the_results": {"notes": ["The conductivity would be 9% higher without four-phonon scattering, and unchanged in the relaxation-time approximation.", "Our own correction for the longest sound waves, which phono3py's mesh samples poorly, gives 8% of the conductivity.", "The grains' walls are taken to scatter every phonon. The conductivity in grains includes 0.47 W/(m K) of tunnelling, which was calculated again with the walls' scattering added to the modes' widths. The values by axis within one grain include tunnelling.", "Tunnelling isn't calculated again for the mean values without four-phonon scattering and with one isotope of each element, but is held at 0.47 W/(m K).", "By the fitted force constants, the lowest optical mode at Γ is 196 cm⁻¹, moving the atoms mostly along c, with 96% of its kinetic energy on As; and the lowest mode of the waves that double the cell, at A, is 90 cm⁻¹, moving the atoms mostly perpendicular to c, with 64% of its kinetic energy on As and 36% on O. A mode can be low because its atoms are heavy, so these shares needn't show which atom is held most loosely.", "A separate calculation of its harmonic spectrum, by frozen waves, found no imaginary mode at its own wavevectors.", "The remaining notes are on the crystal's structure and ground state.", "Learned potentials relaxed some other structures of this formula and put them higher, and DFT didn't calculate them, so one may still be lower."]}, "run_times": {"this_property": ["Drawing of randomly displaced supercells: 1 s on 4 vCPUs (Intel Xeon).", "r²SCAN single point, 102 runs: from 7 s (27 atoms, 9 k-points) to 23 s (45 atoms, 12 k-points) on 4 vCPUs (AMD EPYC), summing to 26 min.", "r²SCAN single point, 2 runs (45 atoms, 16 k-points): 7 to 10 s each on 16 vCPUs (AMD EPYC).", "r²SCAN DFPT permittivity and Born charges with their ground state (9 atoms, 5×5×5 k-mesh, further k-points of its own for the field's response): 15 s on 4 vCPUs (AMD EPYC).", "phono3py and FourPhonon, phonon Boltzmann transport with three-phonon scattering and randomly sampled four-phonon processes, after a fit of force constants to given forces (9 atoms, 1,331 three-phonon q-points): 4.8 min on 16 vCPUs (AMD EPYC).", "Together these used 3.1 vCPU-hours."]}}